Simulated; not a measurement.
{"formula": "Ba2BiSnTe5", "space_group": "Cmc2_1", "property": "Bader charges", "method": {"name": "r²SCAN+rVV10, with Bader's analysis of the density", "program": "our DFT code", "known_error": "In our tests on over 100 crystals, our DFT code's and VASP's mean charges of an element differed by 0.01 e in the median, and by about 0.3 e at most, in perchlorates, where our DFT code's match a calculation with all the electrons."}, "notes": ["Sites are numbered by element in the order of the structure's list, and are given only where an element's atoms differ by 0.05 e or more.", "A Bader charge is not an oxidation state: in a salt it's usually smaller, and in an alloy it also counts how the atoms share the space.", "Our own script averages the atoms' charges, and gives any maximum of the density on a bond between two like atoms of a non-metal or metalloid to those atoms.", "Electrons between the atoms, as in an electride, count as an atom's unless the density has a maximum there.", "The values leave out spin–orbit coupling."], "values": {"mean_charges_e": {"Ba": 1.42, "Bi": 0.81, "Sn": 0.67, "Te": -0.86}, "charges_of_unlike_sites_e": {"Te1": -0.66, "Te2": -0.89, "Te3": -0.81, "Te4": -1.02, "Te5": -0.95}, "mean_basin_volumes_Å3": {"Ba": 29.1, "Bi": 28.0, "Sn": 26.2, "Te": 44.6}}, "structure": {"cell": {"a": 4.86, "b": 20.261, "c": 13.617}, "sites": [["Ba", "4a", 0, 0.1135, 0], ["Ba", "4a", 0, 0.1252, 0.3749], ["Bi", "4a", 0, 0.2157, 0.6626], ["Sn", "4a", 0, 0.4391, 0.2373], ["Te", "4a", 0, 0.0467, 0.6297], ["Te", "4a", 0, 0.2846, 0.0164], ["Te", "4a", 0, 0.3084, 0.3229], ["Te", "4a", 0, 0.3606, 0.6854], ["Te", "4a", 0, 0.4973, 0.9203]], "relaxed_in": "r²SCAN+rVV10", "starting_structure": "a calculated one from the Alexandria database"}, "ground_state": {"method": "r²SCAN+rVV10", "program": "our DFT code", "energy_above_hull_meV_per_atom": 23, "magnetic_order": "none"}, "notes_on_the_results": {"notes": ["The remaining notes are on the crystal's structure and ground state.", "Spin–orbit coupling takes the ground state's density of states at the Fermi level from 0.20 to 0.27 per eV per atom."]}, "run_times": {"this_property": ["Our DFT code, r²SCAN+rVV10 single point with Bader charges (18 atoms, 144 k-points): 54 s on 16 vCPUs (Intel Xeon)."]}}